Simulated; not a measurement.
{"formula": "MgIn2S4", "space_group": "Imma", "property": "the gap in a hybrid that is tuned to an exact condition in this crystal", "method": {"name": "an optimally tuned hybrid, starting from the crystal as relaxed in r²SCAN", "program": "Our DFT code; Quantum ESPRESSO 7.5 and the patched development version 8.0dev_s227 for the tuning; Wannier90 4.0.3", "run_in": "an optimally tuned hybrid with spin–orbit coupling", "in_general": "It is a PBE-based variant of Wing et al.'s hybrid (arXiv:2012.03278). Exact exchange has a share 1/ε∞ at long range. At short range it is tuned until removing an electron from a valence Wannier function costs its level's depth. Elements beyond Ni bring spin–orbit coupling. On 16 simple solids' measured cells, ours missed measured gaps by 0.13 eV on average, 0.4 at worst, allowing for omitted zero-point motion. Quantum ESPRESSO gives the energies, Wannier90 the function, pydefect the images' term and our DFT code the bands. Our own scripts find the share and the function's level and spread, and take spin–orbit coupling and off-mesh edges from a simpler hybrid.", "caveats": ["With r²SCAN's permittivity in place of a hybrid's, this version's gaps lay 0.1 eV under the published method's on average in 16 solids, and 0.3 eV under at most.", "The real crystal is a cubic spinel that is mostly inverse, with Mg and In mixed on the octahedral sites. This is an ordered model of the wholly inverse one, in Imma, whose a and b axes lie at 45° to the cube's."]}, "notes": ["The crystal as relaxed in r²SCAN was calculated, with no atom moved, in a hybrid based on PBE whose share of exact exchange changes smoothly with the distance between electrons, from one value to another, and is half-way at 1.3 Å. That distance, set by a range parameter of 0.2 per bohr, is held fixed. Quantum ESPRESSO and Wannier90 tuned the share, and our DFT code gave the bands.", "The share at short range was tuned on a Wannier function of the topmost isolated valence bands (12 per formula unit), the one whose mean level was highest in a first trial. Its centre is at S, and its spread is 1.96 Å²."], "structure": {"cell": {"a": 7.662, "b": 7.579, "c": 10.729}, "sites": [["Mg", "4a", 0, 0, 0], ["In", "4c", 0.25, 0.25, 0.25], ["In", "4e", 0, 0.25, 0.6152], ["S", "8h", 0, 0.0121, 0.2417], ["S", "8i", 0.2283, 0.25, 0.0083]], "relaxed_in": "r²SCAN", "starting_structure": "a guess, made by putting its elements into the structure of NiFe2O4 from the Materials Project"}, "values": {"band_gap_by_the_optimally_tuned_hybrid_in_eV": 2.43, "excess_of_the_least_direct_gap_over_the_band_gap_by_the_optimally_tuned_hybrid_in_eV": 0, "tuned_share_of_exact_exchange_at_short_range_in_%": 30.3, "spread_of_the_Wannier_function_that_it's_tuned_on_in_Å²": 1.96}, "notes_on_the_results": {"notes": ["At long range the share is 16.1%, the inverse of the electronic permittivity, which by perturbation theory in r²SCAN is 6.21, the mean of the principal values 6.14, 6.23 and 6.26.", "In exact theory, taking an electron out of the highest filled level costs just that level's depth. A solid's bands are too spread out to show whether a hybrid obeys this, so it is asked of the function. In a cell of 56 atoms, with 0.31 eV added for the hole's periodic images, taking the electron out cost 0.10 eV more than the depth at a share of 26%, and 0.01 eV more than the depth at a share of 30%. A straight line through those gives the tuned share, 30.3%. An error of a tenth in the images' term would move that by 1.4 points.", "Band gap in the tuned hybrid, with spin–orbit coupling: 2.43 eV, direct, at Γ. Without the coupling the band gap is the same. The change that the coupling makes was found on a coarser k-mesh."]}, "run_times": {"this_calculation": ["Our DFT code, r²SCAN DFPT permittivity and Born charges with their ground state (14 atoms, 48 k-points, further k-points of its own for the field's response): 48 s on 16 vCPUs (AMD EPYC).", "pydefect, image-charge correction: 1 s on 4 vCPUs (AMD EPYC).", "Our DFT code, PBE0 single point with band energies, 2 runs (14 atoms): 46 s (16 k-points, bands at 6 k-points) and 61 s (3×3×3 k-mesh, bands at 8 k-points) on 16 vCPUs (AMD EPYC).", "Our DFT code, range-separated hybrid single point, 2 runs (14 atoms): 16 s (16 k-points) and 25 s (3×3×3 k-mesh) on 16 vCPUs (AMD EPYC).", "Our DFT code, r²SCAN+SOC single point with band energies (14 atoms, 3×3×3 k-mesh, with a search for the band edges over many further k-points): 9 s on 16 vCPUs (AMD EPYC).", "Our DFT code, PBE0+SOC single point with band energies (14 atoms, 16 k-points, bands at 1 k-point): 2.1 min on 16 vCPUs (AMD EPYC)."]}}